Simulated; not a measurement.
{"formula": "NaYGeO4", "space_group": "Pnma", "property": "orbital make-up of the electronic states", "method": {"name": "r²SCAN, with Löwdin's projections of the states", "program": "our DFT code", "known_error": "In our tests on 61 crystals, our DFT code and VASP agreed within 0.05 eV on a centre and 1 point on a share nine times in ten, but another choice of orbitals often changes a share by 10 to 60% of itself, and typically moves a centre by 0.1 eV, or by 0.3 for an early metal's d and 0.7 for a metal's p."}, "notes": ["Our DFT code projects the states on free atoms' orbitals, made orthogonal by Löwdin's method, and our own script averages over energy, so counts and shares are approximate.", "A shell's centre is the mean energy of the middle 80% of its filled states, over all its element's atoms, and its marks are the means around their 10% and 90% points. Its count includes its share of the bonds, so a formally empty shell has one too.", "What a shell has below the lowest energy that is counted, as in the 2s bands of N, O and F, is left out, so its count can be short.", "Energies are from the valence-band top, and states are counted down to −12 eV, or −17 for Ge 4s. A shell may have gaps between its marks, so its centre is a mean and needn't be a level. Weight in a distant band can pull a mark far out, and the centre too.", "The shares of the highest filled and the lowest empty state are means over any states that are degenerate with them. Those within 0.3 eV can differ, since a flatter band nearby can outweigh that state.", "The d shell of Y is wide enough to take in part of the neighbours' states, so its weight in the filled states can be too high.", "The remaining notes are on the crystal's structure and ground state.", "The gap in r²SCAN is typically 20 to 30% too narrow, by our tests."], "caution": "Some of these results are doubtful; see the notes after them.", "structure": {"cell": {"a": 11.407, "b": 6.445, "c": 5.262}, "sites": [["Na", "4a", 0, 0, 0], ["Y", "4c", 0.2226, 0.25, 0.4979], ["Ge", "4c", 0.4037, 0.25, 0.0569], ["O", "4c", 0.0461, 0.25, 0.3226], ["O", "4c", 0.3906, 0.25, 0.7297], ["O", "8d", 0.1726, 0.5423, 0.7098]], "relaxed_in": "r²SCAN", "starting_structure": "a calculated one from the Materials Project"}, "values": {"filled_shells": {"Y 4d": {"electrons_per_atom": 1.1, "centre_eV": -2.22, "lower_mark_eV": -4.3, "upper_mark_eV": -0.8}, "Ge 4s": {"electrons_per_atom": 0.5, "centre_eV": -6.07, "lower_mark_eV": -6.6, "upper_mark_eV": -5.8}, "Ge 4p": {"electrons_per_atom": 1.0, "centre_eV": -3.29, "lower_mark_eV": -3.8, "upper_mark_eV": -2.3}, "O 2p": {"electrons_per_atom": 5.0, "centre_eV": -1.61, "lower_mark_eV": -4.1, "upper_mark_eV": -0.4}}, "shares_within_0.3_eV_of_the_valence_band_top_percent": {"O 2p": 97, "Y 4d": 1, "the rest": 2}, "shares_within_0.3_eV_of_the_conduction_band_bottom_percent": {"O 2p": 10, "Ge 4s": 9, "Y 4d": 5, "Ge 4p": 1, "the rest": 75}, "shares_of_the_highest_filled_state_percent": {"O 2p": 98, "the rest": 1}, "shares_of_the_lowest_empty_state_percent": {"Ge 4s": 9, "O 2p": 7, "Y 4d": 4, "Ge 4p": 1, "the rest": 79}}, "ground_state": {"method": "r²SCAN", "program": "our DFT code", "energy_above_hull_meV_per_atom": 0, "magnetic_order": "none"}, "notes_on_the_results": {"notes": ["The rest of the states lies in shells that aren't named, such as most elements' outer s, or in no orbital, as between the atoms. At the conduction-band bottom it is so large that the named shells are a poor description. Most metals' empty p shells aren't projected on, so their neighbours' counts and shares take in part of that weight."]}, "run_times": {"this_property": ["Our DFT code, r²SCAN single point with density of states (28 atoms, 60 k-points, 495-point k-mesh for the density of states): 41 s on 16 vCPUs (AMD EPYC)."]}}